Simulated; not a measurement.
{"formula": "Ti6RhSn2", "space_group": "P-62m", "property": "electric field gradients and quadrupole couplings", "method": {"name": "r²SCAN", "program": "dft", "known_error": "In our tests on 74 crystals, 83 quadrupole couplings of various elements lay typically 10% from the measured ones, and within 25% four times in five, though small ones can be far off."}, "notes": ["The gradients are for atoms at rest. Vzz is the tensor's principal value of largest size. A coupling is the size of eQVzz/h, for the isotope's tabulated quadrupole moment Q (Stone, IAEA, INDC(NDS)-0833, 2021). A site's number counts its element's sites in the structure's order.", "Spin–orbit coupling is left out, which can move the gradients at and beside Sn. In our tests it moved some heavy elements' by next to nothing, and Bi's in Bi₂Se₃ by over half."], "caution": "Some of these results are doubtful; see the notes after them.", "structure": {"cell": {"a": 7.608, "c": 3.212}, "sites": [["Ti", "3f", 0.3882, 0, 0], ["Ti", "3g", 0.7458, 0, 0.5], ["Rh", "1a", 0, 0, 0], ["Sn", "2d", "1/3", "2/3", 0.5]], "relaxed_in": "r²SCAN", "starting_structure": "a calculated one from the Alexandria database"}, "values": {"sites": {"Ti1": {"Vzz_1e21_V_per_m2": 3.49, "asymmetry": 0.5, "Vzz_axis": "at right angles to c", "isotope": "49Ti", "quadrupole_coupling_size_MHz": 20.8, "highest_NQR_line_MHz": 4.35}, "Ti2": {"Vzz_1e21_V_per_m2": -1.98, "asymmetry": 0.25, "Vzz_axis": "along c", "isotope": "49Ti", "quadrupole_coupling_size_MHz": 11.8, "highest_NQR_line_MHz": 2.52}, "Rh": {"Vzz_1e21_V_per_m2": 18.5, "asymmetry": 0.0}, "Sn": {"Vzz_1e21_V_per_m2": 18.7, "asymmetry": 0.0}}}, "ground_state": {"method": "r²SCAN", "program": "dft", "energy_above_hull_meV_per_atom": 65, "magnetic_order": "none"}, "notes_on_the_results": {"notes": ["At Rh and Sn, a coarser mesh of k-points may change the gradient by up to a quarter, or by 0.04 × 10²¹ V/m² where it is small."]}, "run_times": {"this_property": ["r²SCAN single point with electric field gradients (9 atoms, 3,025 k-points): 15 s on 16 vCPUs (AMD EPYC).", "r²SCAN single point with electric field gradients (9 atoms, 1,620 k-points): 63 s on 4 vCPUs (Intel Xeon).", "Together these used 8.2 vCPU-minutes."]}}